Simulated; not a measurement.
{"formula": "Cs2NbV3F12", "space_group": "R-3m", "property": "effective masses", "method": {"name": "r²SCAN+U without spin–orbit coupling or phonons, as the bare bands' conductivity masses, averaged over each edge's carriers at 300 K", "program": "The DFT code and BoltzTraP2 26.3.1", "known_error": "Our tests don't cover masses that fail their checks, or that are from a gap under 0.1 eV."}, "notes": ["Carrier masses, by BoltzTraP2 on the DFT code's bands in r²SCAN+U without spin–orbit coupling, whose gap is 0.06 eV. They are averaged over the carriers in all of a band edge's valleys at 300 K, with one relaxation time. Below, k is in the reciprocal axes of the conventional cell. The figures in these notes are only a guide, and aren't given as values.", "These masses can depend strongly on the U, and with the same U two codes differed by a quarter in one of our tests. Real carriers in such a crystal may hop as small polarons, which are left out.", "The remaining notes are on the crystal's structure and ground state.", "r²SCAN+U can choose the wrong magnetic order, or give one to a crystal that really has none."], "caution": "Some of these results are doubtful; see the notes after them.", "structure": {"cell": {"a": 7.573, "c": 18.319}, "sites": [["Cs", "6c", 0, 0, 0.3891], ["Nb", "3a", 0, 0, 0], ["V", "9d", 0.5, 0, 0.5], ["F", "18h", 0.1329, 0.8671, 0.9429], ["F", "18h", 0.1321, 0.8679, 0.1859]], "relaxed_in": "r²SCAN+U (U = 1 eV on V)", "starting_structure": "a calculated one from the Alexandria database"}, "values": {"electron_mass_mₑ": null, "hole_mass_mₑ": null}, "ground_state": {"method": "r²SCAN+U", "program": "dft", "energy_above_hull_meV_per_atom": 37, "magnetic_order": "ferromagnetic"}, "notes_on_the_results": {"notes": ["Electrons, whose edge lies at the zone-boundary point k = (0, 0.5, 1): 5.48 mₑ in the ab plane and 0.92 along c, with a harmonic mean of 2.06. Their density-of-states mass, that of one band with both spins which would hold as many carriers as all their valleys do, is 4.50 mₑ. At the edge's own wavevector, the next band of its spin lies 0.21 eV higher. Among the states within 0.1 eV of the edge, that vertical distance falls to zero. The other spin's edge lies about 1.36 eV higher.", "Holes, whose edge lies at the zone-boundary point k = (0, 0, 1.5): 4.21 mₑ in the ab plane and 1.17 along c, with a harmonic mean of 2.26. Their density-of-states mass, that of one band with both spins which would hold as many carriers as all their valleys do, is 4.57 mₑ. Two bands of one spin meet at the edge, to within 5 meV. The other spin's edge lies about 5.18 eV lower.", "With a gap under 0.1 eV the masses are unsure, since a slight error in the levels could close it, or change a light mass greatly.", "The remaining notes are on the crystal's structure and ground state.", "The Nb ions lie on a symmetry axis and, by a rough count from the net moment, may have their d level partly filled, and no run started from a Jahn–Teller distortion that alternates from ion to ion. So r²SCAN+U could have missed a gap that needs such a distortion, or an order of the orbitals or charges.", "The crystal has moments on Nb, which has no U, and in our tests on such compounds so narrow a gap in r²SCAN+U was typically a seventh of HSE06's."]}, "run_times": {"this_property": ["r²SCAN+U single point with band energies, 7 runs (18 atoms, 400 k-points, spin-polarised): from 25 s (bands at 174 k-points) to 96 s (bands at 320 k-points) on 16 vCPUs, summing to 5.8 min.", "BoltzTraP2, band interpolation and Boltzmann transport (18 atoms, 7 bands, 615 irreducible k-points): 17 s on 4 vCPUs (Intel Xeon).", "Together these used 94 vCPU-minutes."]}}